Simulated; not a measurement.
{"formula": "Y3Ge4", "space_group": "Cmcm", "property": "dilute substitutional solute", "of": {"solute": "S"}, "method": {"name": "r²SCAN supercell, relaxed in a fixed cell and corrected for its strain", "program": "dft", "known_error": "In pure non-magnetic metals, plain r²SCAN missed 22 measured heats of solution by 0.13 eV on average and up to 0.5, 32 changes of volume by 0.6 Å³ and up to 3.8, with transition metals' the worst, and 18 bindings with a vacancy by 0.07 eV and up to 0.2, and all three heats at saturation were 0.3 to 0.7 eV too high; no compound was checked."}, "notes": ["One atom of S took the place of one of Ge or Y in a supercell of 70 atoms that repeats every 10.7 Å, and the atoms were relaxed in the fixed cell. Each of five unlike sites was calculated.", "An element's sites are numbered in the order in which the structure lists them."], "values": {"heat_of_solution_from_its_element_eV": null, "heat_of_solution_at_saturation_eV": null, "change_of_volume_Å3_per_solute_atom": null}, "structure": {"cell": {"a": 4.076, "b": 10.673, "c": 14.266}, "sites": [["Y", "4c", 0, 0.0459, 0.25], ["Y", "8f", 0, 0.3308, 0.0966], ["Ge", "4a", 0, 0, 0], ["Ge", "4c", 0, 0.7729, 0.25], ["Ge", "8f", 0, 0.3797, 0.6091]], "relaxed_in": "r²SCAN", "starting_structure": "a calculated one from the Materials Project"}, "ground_state": {"method": "r²SCAN", "program": "dft", "energy_above_hull_meV_per_atom": 1, "magnetic_order": "none"}, "notes_on_the_results": {"notes": ["With the S on Ge3, a check fails. Of the 48 atoms over 5.0 Å away, it moves 5 by more than the 0.5 Å that is allowed. The largest such move is Ge's 0.54 Å, so the supercell may be too small for it, or the crystal unstable. So the numbers below are only as calculated, and none counts as a value.", "Its heat of solution on Ge3 is −1.89 eV, counted from orthorhombic S₈ (space group Fddd), so dissolving it gives off heat. That is for the growth of the host that favours the solute most, with a chemical potential, counted from the element at 0 K, of −0.22 eV for Ge, in equilibrium with solid Y₂Ge₃ from our own calculations and solid YGe from the Materials Project. The heat would be −1.64 eV on Ge2, −0.84 eV on Ge1, 0.68 eV on Y1 and 1.30 eV on Y2, in the growth that favours each. At saturation the heat on Ge3 is 1.34 eV, with chemical potentials, counted from the elements at 0 K, of −3.23 eV for S and −0.22 eV for Ge, in equilibrium with solid YGe from the Materials Project and solid Y₂GeS from Alexandria. That heat depends on how stable solid Y₂GeS really is, for which only a predicted structure was used. The higher the heat at saturation, the less dissolves.", "With the S on Ge3, relaxing moves the nearest atoms: 3 Ge by 0.32 to 0.45 Å outwards; 6 Y by between 0.12 Å inwards and 0.03 Å outwards. The S ends 0.04 Å off the site, and as nearest neighbours has 6 Y at 2.84 to 3.08 Å and 3 Ge at 2.94 to 3.28 Å. By the cell's stress and the host's bulk modulus, each atom of S would swell the crystal by 0.3 Å³, or 1% of a mean atom's volume. The solute is set against the supercell relaxed without it, which lies 0.14 eV under the undistorted crystal. This state has no moments, and no run started with one on the solute.", "On Ge2 the S would change the volume by −5.3 Å³, and has 5 Y at 2.67 to 2.95 Å and 2 Ge at 3.06 Å.", "With the S on Ge1, a check fails. Of the 51 atoms over 5.0 Å away, it moves 1 by more than the 0.5 Å that is allowed. The largest such move is Ge's 0.53 Å, so the supercell may be too small for it, or the crystal unstable. With the S on Y1, a check fails. Of the 50 atoms over 5.0 Å away, it moves 4 by more than the 0.5 Å that is allowed. The largest such move is Ge's 0.61 Å, so the supercell may be too small for it, or the crystal unstable. With the S on Y2, a check fails. Of the 51 atoms over 5.0 Å away, it moves 2 by more than the 0.5 Å that is allowed. The largest such move is Ge's 0.53 Å, so the supercell may be too small for it, or the crystal unstable. That bears only on a much dearer site's figure.", "No site between the atoms was calculated. Each cell was relaxed again after the S had been pushed 0.3 Å off its place, so that no symmetry could hold it. That lowered the cell's energy by 0.36 eV for the lone S on Ge1, and the results above are for that form. A lower form may still have been missed. Zero-point motion and the entropy of vibrations are left out."]}, "run_times": {"this_property": ["Choice of a supercell: 2 s on 16 vCPUs (Intel Xeon).", "r²SCAN single point, 14 runs: from 44 s (14 atoms, 480 k-points) to 6.6 min (70 atoms, 96 k-points) on 16 vCPUs, summing to 40 min.", "r²SCAN relaxation in a fixed cell, 16 runs (70 atoms, 18 k-points): from 41 s (4 steps) to 5.6 min (12 steps) on 16 vCPUs, summing to 33 min.", "Together these used 19 vCPU-hours.", "Its runs, timed or not, include those on the perfect crystal, but not any shared ones behind its elements' energies and its competing phases."]}}